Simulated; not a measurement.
{"material": "ZrO2 with Gd on 12.5% of the cation sites and Ta on 12.5% of the cation sites, stress-free", "series": ["Fluorite oxides with 4 Gd on cation sites and 4 Ta on cation sites, in a cell of 32 formula units, stress-free: the host changes", "ZrO2 with 4 X on cation sites and 4 Ta on cation sites, in a cell of 32 formula units, stress-free: the element X changes", "ZrO2 with n Gd on cation sites and n Ta on cation sites, in a cell of 32 formula units, stress-free: the number n changes"], "method": "Plane-wave PAW DFT in our DFT code, with static nuclei, in a neutral periodic cell of 32 formula units, Zr24Gd4Ta4O64. Structures were searched with the learned potential PET-MAD, which also proposed the steps, and relaxed on r²SCAN+rVV10's forces at the k-point (¼, ¼, ¼). Values in r²SCAN, PBEsol and LDA are each relaxed again in that functional, on its own lattice, and HSE06's are single points on the r²SCAN+rVV10 structures. Energies, gaps and charges are taken on four k-points that include Γ, after a search for lower electronic states, which also tries spin in the main method, and in the others if the gap is narrow. A gap is between the last filled and the first empty level there, a defect's included. The smooth cutoff is centred at 570 eV, or 510 eV in HSE06. The cell's edges are free and its angles held, but for the monoclinic phase's own. The polar phase's long axis is a, its polar and spacer layers alternate along b, and its polar axis is c. Space groups are those of the pure oxides. Each phase was tested for a plateau by relaxing its atoms further, towards 0.001 eV/Å, and then its cell if they moved, and any fall of over 0.5 meV per formula unit was kept. The cations are in one fixed quasi-random arrangement. The 4f shell of Gd is held in the core. Coordinations are Hoppe's effective ones, with their weighted bond lengths. The search for the tetragonal phase leans against forms in which Hf and Zr lose their eighth bond, and of two searches for a sevenfold phase, one that keeps it whole is preferred to one that half collapses. Two cells' levels are lined up by the mean electrostatic potential at their O atoms. There is no vibrational, surface or interface energy.", "known_errors": ["The checks against measurements give mean differences, for r²SCAN+rVV10 unless another method is named. Our marks were set beforehand. A value's is in brackets, and changes between compositions or stresses have to be within 50% of their size, with 80% going the right way.", "The polar phase's lattice constants, against measured ones of HfO2 with Ce, Y or Zr and of ZrO2: 0.6% off on 16 values (mark 1%). This met our marks.", "The HSE06 gap, against a film of Hf0.5Zr0.5O2: 6% too high on 1 value (mark 10%). This met our marks.", "The tetragonal phase's energy over the monoclinic's at 0 K, against the heats of that change in hot HfO2 and ZrO2: 28% too high on 2 values (mark 30%); the change is 98% off. This missed our marks.", "Whether the dopants with which one lab found a high remanent polarisation (Y, La, Sr, Ba, Nd, Sm and Er) favour polar over monoclinic HfO2, at 6.25%, more than those with a low one (Al, Ga, In, Mg, Co and Ni): 42 of 42 pairs go the right way. This met our marks. The order within either group wasn't tested.", "Which way HfO2's phases move with more Y, Sr, Ba, Mg or Ce, against experiment: 5 of 6 go the right way. This met our marks. The wrong one is Mg's.", "Other dopants weren't checked, nor the effects of vacancies or strain.", "VASP's r²SCAN+rVV10 differs by 6% on 23 energies (of 36 meV per formula unit on average).", "In undoped crystals, on 33 energies (of 47 meV per formula unit on average), the differences from the RPA are 6% for r²SCAN+rVV10, 33% for r²SCAN, 13% for PBEsol, 35% for LDA and 50% for HSE06.", "A doped cell's stress-free phases are searched twice, the second time harder. So a lower form may remain.", "Another quasi-random arrangement of the dopants changed 84 energies between phases by 24% on average, and 28 meV per formula unit at most."], "energy_over_the_polar_phase_meV_per_formula_unit": {"monoclinic (P2₁/c)": {"r²SCAN+rVV10": -12.2, "r²SCAN": -26.2, "PBEsol": -31.3, "LDA": -19.0, "HSE06": -35.5, "methods_agree_on_the_sign": "yes"}, "antipolar orthorhombic (Pbca)": {"r²SCAN+rVV10": -11.0, "r²SCAN": -5.9, "PBEsol": -8.5, "LDA": -11.1, "HSE06": -3.2, "methods_agree_on_the_sign": "yes"}, "tetragonal (P4₂/nmc)": {"r²SCAN+rVV10": -20.3, "r²SCAN": -18.4, "PBEsol": -16.0, "LDA": -26.4, "HSE06": -17.0, "methods_agree_on_the_sign": "yes"}}, "lowest_of_these": {"r²SCAN+rVV10": "tetragonal", "r²SCAN": "monoclinic", "PBEsol": "monoclinic", "LDA": "tetragonal", "HSE06": "monoclinic"}, "r²SCAN+rVV10_over_the_polar_phase_in_two_other_quasi_random_arrangements_searched_once_meV_per_formula_unit": [{"monoclinic": -27.7, "antipolar": -11.2, "tetragonal": -2.5}, {"monoclinic": -26.0, "antipolar": -12.1, "tetragonal": -3.3}], "changes": {"from": "ZrO2, stress-free", "the monoclinic (P2₁/c) phase's energy over the polar phase's, in meV per formula unit": {"r²SCAN+rVV10": 22.0, "r²SCAN": 24.2, "PBEsol": 21.4, "LDA": 20.5, "HSE06": 27.2, "methods_agree_on_the_sign": "yes"}, "the antipolar orthorhombic (Pbca) phase's energy over the polar phase's, in meV per formula unit": {"r²SCAN+rVV10": 2.8, "r²SCAN": 4.1, "PBEsol": 2.7, "LDA": 2.1, "HSE06": 4.2, "methods_agree_on_the_sign": "yes"}, "the tetragonal (P4₂/nmc) phase's energy over the polar phase's, in meV per formula unit": {"r²SCAN+rVV10": -47.1, "r²SCAN": -48.8, "PBEsol": -42.0, "LDA": -36.5, "HSE06": -48.7, "methods_agree_on_the_sign": "yes"}, "the polar phase's gap, in eV": {"r²SCAN+rVV10": -0.33, "r²SCAN": -0.3, "PBEsol": -0.3, "LDA": -0.34, "HSE06": -0.33, "methods_agree_on_the_sign": "yes"}, "the polar phase's last filled and first empty levels, in eV": {"HSE06": [0.04, -0.29]}}, "phases": {"polar orthorhombic (Pca2₁)": {"search": "PET-MAD relaxed 51 starts, of which 50 kept this phase, and r²SCAN+rVV10 refined 2.", "r²SCAN+rVV10": {"a_b_c_A": [5.288, 5.087, 5.11], "volume_per_cation_site_A3": 34.37, "by_element": {"Gd": {"coordination": 6.7, "bond_A": 2.29, "bader_charge_e": 2.21}, "Zr": {"coordination": 6.7, "bond_A": 2.148, "bader_charge_e": 2.69}, "Ta": {"coordination": 6.3, "bond_A": 2.035, "bader_charge_e": 3.03}, "O": {"coordination": 3.3, "bond_A": 2.138, "bader_charge_e": -1.33}}, "mean_anion_shifts_from_fluorite_A": {"tetragonal_along_a": 0.358, "polar_along_c": 0.284, "antipolar_along_c": 0.276}, "rms_shift_from_the_pure_phase_A": 0.11}, "r²SCAN": {"a_b_c_A": [5.309, 5.099, 5.127]}, "PBEsol": {"a_b_c_A": [5.274, 5.077, 5.099]}, "LDA": {"a_b_c_A": [5.226, 5.041, 5.057]}, "gap_eV": {"r²SCAN+rVV10": 4.07, "r²SCAN": 4.1, "PBEsol": 3.57, "LDA": 3.56, "HSE06": 5.19}}, "monoclinic (P2₁/c)": {"search": "PET-MAD relaxed 51 starts, of which 51 kept this phase, and r²SCAN+rVV10 refined 2.", "r²SCAN+rVV10": {"a_b_c_A": [5.281, 5.138, 5.265], "angles_deg": [90.0, 90.0, 98.7], "volume_per_cation_site_A3": 35.3, "by_element": {"Gd": {"coordination": 6.7, "bond_A": 2.279, "bader_charge_e": 2.19}, "Zr": {"coordination": 6.7, "bond_A": 2.145, "bader_charge_e": 2.68}, "Ta": {"coordination": 6.5, "bond_A": 2.045, "bader_charge_e": 3.03}, "O": {"coordination": 3.3, "bond_A": 2.139, "bader_charge_e": -1.33}}}, "r²SCAN": {"a_b_c_A": [5.339, 5.169, 5.257], "angles_deg": [90.0, 90.0, 99.1]}, "PBEsol": {"a_b_c_A": [5.302, 5.144, 5.241], "angles_deg": [90.0, 90.0, 99.3]}, "LDA": {"a_b_c_A": [5.235, 5.097, 5.212], "angles_deg": [90.0, 90.0, 99.1]}, "gap_eV": {"r²SCAN+rVV10": 3.91, "r²SCAN": 3.86, "PBEsol": 3.36, "LDA": 3.38, "HSE06": 4.99}, "last_filled_and_first_empty_levels'_shifts_from_the_polar_phase_eV": {"HSE06": [-0.04, -0.24]}}, "antipolar orthorhombic (Pbca)": {"search": "PET-MAD relaxed 51 starts, of which 51 kept this phase, and r²SCAN+rVV10 refined 2.", "r²SCAN+rVV10": {"a_b_c_A": [5.271, 5.057, 5.11], "volume_per_cation_site_A3": 34.06, "by_element": {"Gd": {"coordination": 6.8, "bond_A": 2.289, "bader_charge_e": 2.2}, "Zr": {"coordination": 6.8, "bond_A": 2.152, "bader_charge_e": 2.69}, "Ta": {"coordination": 6.6, "bond_A": 2.048, "bader_charge_e": 3.03}, "O": {"coordination": 3.3, "bond_A": 2.142, "bader_charge_e": -1.33}}}, "r²SCAN": {"a_b_c_A": [5.281, 5.071, 5.126]}, "PBEsol": {"a_b_c_A": [5.26, 5.048, 5.099]}, "LDA": {"a_b_c_A": [5.221, 5.011, 5.056]}, "gap_eV": {"r²SCAN+rVV10": 3.9, "r²SCAN": 3.9, "PBEsol": 3.41, "LDA": 3.39, "HSE06": 5.01}, "last_filled_and_first_empty_levels'_shifts_from_the_polar_phase_eV": {"HSE06": [-0.01, -0.19]}}, "tetragonal (P4₂/nmc)": {"search": "PET-MAD relaxed 51 starts, of which 51 kept this phase, and r²SCAN+rVV10 refined 2.", "r²SCAN+rVV10": {"a_b_c_A": [5.135, 5.205, 5.121], "volume_per_cation_site_A3": 34.22, "by_element": {"Gd": {"coordination": 7.8, "bond_A": 2.345, "bader_charge_e": 2.23}, "Zr": {"coordination": 6.7, "bond_A": 2.157, "bader_charge_e": 2.7}, "Ta": {"coordination": 4.8, "bond_A": 1.946, "bader_charge_e": 2.99}, "O": {"coordination": 3.1, "bond_A": 2.139, "bader_charge_e": -1.34}}, "rms_shift_from_the_pure_phase_A": 0.21, "share_of_Hf_and_Zr_with_eight_bonds_of_those_that_vacancies_allow": 0.96}, "r²SCAN": {"a_b_c_A": [5.146, 5.23, 5.132]}, "PBEsol": {"a_b_c_A": [5.123, 5.184, 5.109]}, "LDA": {"a_b_c_A": [5.084, 5.125, 5.069]}, "gap_eV": {"r²SCAN+rVV10": 4.27, "r²SCAN": 4.29, "PBEsol": 3.75, "LDA": 3.72, "HSE06": 5.4}, "last_filled_and_first_empty_levels'_shifts_from_the_polar_phase_eV": {"HSE06": [-0.11, 0.1]}}, "non-polar orthorhombic (Pbcn)": {"search": "PET-MAD relaxed 51 starts, of which 44 kept this phase, and r²SCAN+rVV10 refined 3.", "not_found": "In r²SCAN+rVV10 it relaxed to a structure nearer to the tetragonal phase. It ended 0.21 Å rms from the pure tetragonal phase, with 0 atoms over 0.7 Å from its sites, and 11% of the way to the polar phase. That end lies at -20.3 meV per formula unit from the polar phase."}}, "r²SCAN+rVV10_structure_of_the_polar_phase": {"cell_A": [[10.576, 0.0, 0.0], [0.0, 10.175, 0.0], [0.0, 0.0, 10.221]], "fractional_positions": {"Gd": "0.0106 0.0063 0.0033; 0.4894 0.2427 0.2527; 0.5142 0.5045 0.5016; 0.7601 0.7462 0.9956", "Zr": "0.0179 0.0060 0.5016; 0.9885 0.2434 0.2538; 0.9887 0.2418 0.7522; 0.0132 0.5074 0.0008; 0.0157 0.5055 0.5002; 0.9843 0.7412 0.2529; 0.9837 0.7406 0.7467; 0.2369 0.0088 0.2479; 0.2354 0.0092 0.7507; 0.2641 0.2393 0.9980; 0.2669 0.2364 0.5003; 0.2331 0.5083 0.7554; 0.2657 0.7434 0.0014; 0.2641 0.7419 0.5018; 0.5172 0.0149 0.9975; 0.5152 0.0050 0.4976; 0.4828 0.2406 0.7477; 0.5138 0.5078 0.9994; 0.4869 0.7420 0.2496; 0.7373 0.0098 0.2498; 0.7370 0.0107 0.7495; 0.7640 0.2460 0.9998; 0.7668 0.2372 0.4971; 0.7662 0.7397 0.4982", "Ta": "0.2316 0.5100 0.2497; 0.4803 0.7441 0.7521; 0.7340 0.5119 0.2454; 0.7345 0.5073 0.7497", "O": "0.1369 0.1541 0.1326; 0.1178 0.1405 0.3771; 0.1343 0.1413 0.6259; 0.1245 0.1510 0.8713; 0.0683 0.4174 0.1889; 0.1880 0.4086 0.4187; 0.0683 0.4075 0.6772; 0.1820 0.4110 0.9325; 0.1406 0.6386 0.1294; 0.1147 0.6388 0.3754; 0.1368 0.6392 0.6249; 0.1133 0.6414 0.8772; 0.0783 0.9015 0.1916; 0.1860 0.9067 0.4349; 0.0712 0.9070 0.6782; 0.1963 0.9079 0.9267; 0.3767 0.1040 0.1199; 0.3653 0.0901 0.3798; 0.3840 0.1007 0.6272; 0.3701 0.1073 0.8732; 0.3103 0.3598 0.1799; 0.4336 0.3172 0.4521; 0.3167 0.3428 0.6839; 0.4323 0.3417 0.9338; 0.3837 0.6038 0.1283; 0.3537 0.6042 0.3697; 0.3878 0.6176 0.6376; 0.3633 0.6108 0.8775; 0.3246 0.8415 0.1758; 0.4369 0.8308 0.4322; 0.3216 0.8389 0.6854; 0.4423 0.8364 0.9198; 0.6393 0.1375 0.1198; 0.6260 0.1337 0.3809; 0.6337 0.1388 0.6261; 0.6135 0.1574 0.8754; 0.5822 0.4167 0.1702; 0.6917 0.4003 0.4065; 0.5775 0.4081 0.6968; 0.6905 0.4196 0.9249; 0.6327 0.6383 0.1317; 0.6261 0.6439 0.3694; 0.6443 0.6416 0.6347; 0.6037 0.6394 0.8651; 0.5726 0.9043 0.1728; 0.6825 0.9039 0.4291; 0.5641 0.8939 0.6793; 0.6802 0.9287 0.9206; 0.8788 0.1231 0.1337; 0.8706 0.1029 0.3785; 0.8874 0.1128 0.6257; 0.8589 0.1178 0.8705; 0.8205 0.3575 0.1811; 0.9376 0.3356 0.4359; 0.8153 0.3527 0.6812; 0.9385 0.3376 0.9354; 0.8829 0.6028 0.1301; 0.8633 0.5981 0.3720; 0.8818 0.6019 0.6224; 0.8646 0.5888 0.8641; 0.8306 0.8512 0.1845; 0.9369 0.8325 0.4350; 0.8179 0.8446 0.6748; 0.9381 0.8292 0.9140"}}, "run_times": ["one phase's search with PET-MAD, and its r²SCAN+rVV10 relaxations in our DFT code, 20 runs (96 atoms): 150 to 742 s each on 8 vCPUs (AMD EPYC).", "tighter r²SCAN+rVV10 relaxations of the phases in our DFT code, 12 runs (96 atoms): 47 to 707 s each on 8 vCPUs (AMD EPYC, Intel Xeon).", "r²SCAN+rVV10 single points in our DFT code, with a search for lower electronic states and Bader charges (96 atoms): 693 s on 16 vCPUs (AMD EPYC).", "the phases, bands and saddle relaxed again in r²SCAN, in our DFT code, with steps from PET-MAD (96 atoms): 2,685 s on 8 vCPUs (AMD EPYC).", "tighter r²SCAN relaxations of the phases in our DFT code (96 atoms): 192 s on 8 vCPUs (AMD EPYC).", "r²SCAN single points in our DFT code, with a search for lower electronic states (96 atoms): 344 s on 16 vCPUs (AMD EPYC).", "the phases, bands and saddle relaxed again in PBEsol, in our DFT code, with steps from PET-MAD (96 atoms): 1,557 s on 8 vCPUs (AMD EPYC).", "tighter PBEsol relaxations of the phases in our DFT code (96 atoms): 798 s on 8 vCPUs (Intel Xeon).", "PBEsol single points in our DFT code, with a search for lower electronic states (96 atoms): 268 s on 16 vCPUs (AMD EPYC).", "the phases, bands and saddle relaxed again in LDA, in our DFT code, with steps from PET-MAD (96 atoms): 1,790 s on 8 vCPUs (AMD EPYC).", "tighter LDA relaxations of the phases in our DFT code (96 atoms): 156 s on 8 vCPUs (Intel Xeon).", "LDA single points in our DFT code, with a search for lower electronic states (96 atoms): 252 s on 16 vCPUs (AMD EPYC).", "HSE06 single points in our DFT code, with a search for lower electronic states (96 atoms): 75 s on one H200.", "r²SCAN+rVV10 single points in our DFT code, with a search for lower electronic states, 2 runs (96 atoms): 122 to 138 s each on 16 vCPUs (AMD EPYC, Intel Xeon 6975P-C)."]}